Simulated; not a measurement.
{"material": "amorphous In₇₈Zn₂₂ oxide", "nominal_atomic_percent": {"In": 32.64, "O": 58.16, "Zn": 9.21}, "how_its_cells_were_made": "The learned potential PET-MAD-S 1.6 cooled 6 melts of about 98 atoms (starting temperature 3100 to 3400 K) at 69 to 75 K/ps, with its pressure corrected to DFT's, to 45% of their starting temperature, and then to 300 K in a few ps. VASP, in r²SCAN+rVV10 without spin, then relaxed each glass's atoms and volume at 0 K. Springs kept the hot anions from pairing. So fast a quench leaves more disorder than a real glass has, and the composition may really crystallise or unmix.", "cell": "Number 1 of 6. One cell's values scatter about the glass's.", "atoms_in_the_cell": {"In": 32, "O": 57, "Zn": 9}, "structure": {"method": "A learned potential's quench, last relaxed in r²SCAN+rVV10 by our DFT code.", "cubic_cell_side_angstrom": 10.888, "positions_angstrom": {"In": [[7.72, 5.18, 1.6], [7.74, 2.94, 4.21], [5.67, 2.74, 1.35], [4.6, 2.06, 6.38], [3.9, 2.69, 9.27], [7.04, 6.47, 4.68], [2.57, 10.47, 5.99], [0.99, 4.86, 9.87], [3.13, 7.73, 10.31], [1.65, 0.27, 9.33], [9.38, 4.9, 7.05], [9.31, 10.11, 10.09], [10.5, 0.41, 6.77], [7.5, 1.45, 7.42], [0.22, 2.36, 4.08], [8.23, 9.03, 7.21], [5.67, 9.65, 5.05], [2.89, 7.47, 4.66], [3.6, 5.39, 7.23], [8.63, 10.74, 4.2], [1.77, 2.75, 1.3], [8.52, 8.08, 2.2], [10.65, 8.2, 4.67], [1.76, 6.0, 2.05], [8.74, 6.51, 9.77], [10.35, 5.22, 4.1], [0.66, 7.72, 7.76], [9.34, 2.31, 1.34], [1.53, 2.88, 6.88], [4.92, 10.19, 8.39], [4.25, 4.3, 3.94], [0.96, 9.8, 1.81]], "O": [[4.28, 0.56, 4.9], [1.22, 1.2, 5.52], [3.37, 9.84, 9.74], [7.95, 1.29, 2.76], [9.06, 6.93, 3.92], [8.62, 3.08, 7.94], [6.86, 6.3, 10.7], [9.44, 8.3, 8.87], [1.51, 6.89, 9.4], [3.68, 2.78, 2.5], [8.86, 1.14, 10.59], [10.15, 5.31, 8.9], [9.66, 9.67, 5.73], [5.24, 5.57, 5.55], [6.8, 7.98, 6.08], [1.08, 4.03, 3.04], [4.76, 8.37, 0.65], [2.65, 1.66, 10.56], [7.16, 10.73, 6.02], [10.07, 9.43, 2.89], [6.53, 8.92, 8.75], [1.95, 7.92, 1.24], [5.34, 0.66, 1.43], [10.18, 6.93, 6.42], [5.01, 3.92, 7.9], [7.59, 3.39, 0.66], [2.32, 6.82, 6.53], [6.17, 3.9, 3.1], [2.3, 4.07, 8.41], [0.95, 6.67, 3.83], [0.41, 10.15, 10.69], [3.04, 1.27, 7.63], [1.64, 9.18, 4.65], [4.5, 8.49, 3.89], [9.17, 3.9, 2.93], [4.22, 9.35, 6.67], [8.89, 10.87, 8.1], [6.52, 2.63, 5.88], [6.73, 6.74, 2.62], [7.19, 9.49, 3.35], [0.02, 3.95, 5.77], [7.85, 9.32, 0.58], [2.71, 10.76, 2.02], [4.91, 3.78, 10.66], [3.25, 3.58, 5.69], [10.84, 3.26, 0.0], [1.11, 9.85, 7.59], [8.12, 4.78, 5.36], [2.3, 4.76, 0.54], [4.49, 6.62, 8.83], [0.36, 1.7, 8.27], [7.41, 5.83, 8.01], [9.37, 1.6, 5.14], [9.31, 6.5, 0.97], [5.6, 1.24, 8.32], [0.25, 1.41, 2.23], [3.61, 6.08, 3.09]], "Zn": [[4.0, 10.31, 0.71], [7.02, 10.71, 1.73], [5.96, 7.25, 7.72], [4.91, 7.45, 2.34], [6.55, 4.46, 6.78], [5.75, 5.14, 9.6], [6.43, 8.22, 10.6], [9.75, 2.48, 9.4], [3.85, 0.92, 3.08]]}}, "density": {"method": "The volume that VASP's r²SCAN+rVV10 gave after the learned potential's quench.", "known_error": "It was 4% from the measured density (root mean square) in 45 oxide glasses and dense films.", "g_per_cm3": 6.66}, "thermal_conductivity": {"method": "Calculated by the harmonic theory of Allen and Feldman, in r²SCAN+rVV10 without spin, by our plane-wave PAW DFT code. That relaxed the cell's atoms again at its volume, to 0.003 eV/Å, and found its force constants by perturbation theory, at 500 eV and Γ. They were interpolated to 4×4×4 wavevectors, with the long-ranged forces of the Born charges. A mode's diffusivity sums its couplings to the others by the heat flux, and we gave that sum's delta function a Gaussian's standard deviation of 0.98 meV, which is four spacings of the lower half of the modes. The modes have Bose–Einstein statistics, and the structure is frozen at every temperature. Anharmonicity, the long free paths of sound waves, any electrons' heat and a film's interfaces are left out.", "known_error": "It usually reads low, and it failed its check on films. For about 55 bulk oxide glasses at room temperature, it gave a median 0.8 of the measured value, and 0.65 to 1.1 for eight in ten. About a quarter of those were measured as diffusivities, which we multiplied by our own heat capacities. For 19 oxide and nitride films the median was 0.8 too, but that range was 0.5 to 1.6, and it predicted the changes between one laboratory's films no better than assuming none. In–Zn and In–Ga–Zn oxides read 0.45 to 0.75, and no oxide of Hf or Zr could be checked. Other temperatures are nearly unchecked, and the cold values can be much lower still, as Si₃N₄'s was at 100 K.", "at_300_k_w_per_m_k": 0.78, "along_x_y_and_z_at_300_k_w_per_m_k": [0.78, 0.782, 0.779], "by_temperature_w_per_m_k": {"100 K": 0.458, "150 K": 0.59, "200 K": 0.679, "250 K": 0.74, "300 K": 0.78, "400 K": 0.829, "500 K": 0.854, "600 K": 0.869}}, "dielectric_response": {"method": "Perturbation theory in r²SCAN+rVV10 by our DFT code, on a shifted 2×2×2 mesh, with the ions' part from the harmonic modes at Γ. One soft mode can dominate that part in a cell.", "known_error": "These weren't themselves checked against measurements. In 356 oxide cells both constants were a median 2% above those of a method in VASP, whose static constant erred by about 25% against measured oxides. That one was 1.6 to 1.8 times too high for five of nine films with much La or Zr, and only 0.4 to 0.6 of the four highest measured constants, those of Nb₂O₅, SrTa₂O₆, LaLuO₃ and a bismuth borate.", "electronic_dielectric_constant": 4.51, "static_dielectric_constant": 17.7, "mean_born_charges_e": {"In": 3.23, "O": -2.15, "Zn": 2.15}}, "run_times": ["r²SCAN+rVV10 relaxation, perturbation theory with a field and Allen–Feldman sums in our DFT code (98 atoms): 694 s on 16 vCPUs (AMD EPYC)."]}